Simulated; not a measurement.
{"formula": "K2LiZnBr5", "space_group": "Cmc2_1", "property": "relaxed structure and formation energy", "method": {"name": "r²SCAN+rVV10", "program": "dft"}, "notes": ["A learned potential took the relaxation's first steps, and DFT finished it. No distortion of lower symmetry was looked for, except any that an order of spins or orbitals brings, so the crystal may be unstable against one.", "The hull is built from a list of measured and predicted phases of these elements, in the same method. Most of those were relaxed by a learned potential and then loosely by DFT, which in a few left the potential's cell as it was.", "A label such as K1 counts that element's sites, in the structure's order.", "The formation energy is relative to bcc K, bcc Li, hcp Zn and solid Br₂.", "Our list of phases has no other structure of this formula, so none was compared.", "The gap of a halide in r²SCAN+rVV10 is typically 25 to 35% too narrow, by our tests."], "structure": {"cell": {"a": 4.073, "b": 18.977, "c": 13.249}, "sites": [["K", "4a", 0, 0.1265, 0], ["K", "4a", 0, 0.1349, 0.3673], ["Li", "4a", 0, 0.2223, 0.6479], ["Zn", "4a", 0, 0.4365, 0.2565], ["Br", "4a", 0, 0.0395, 0.6573], ["Br", "4a", 0, 0.2977, 0.0298], ["Br", "4a", 0, 0.315, 0.3086], ["Br", "4a", 0, 0.352, 0.6822], ["Br", "4a", 0, 0.5005, 0.4118]], "relaxed_in": "r²SCAN+rVV10", "before_relaxation": {"source": "a calculated one from the Alexandria database", "space_group": "Cmc2_1", "cell": {"a": 4.113, "b": 20.085, "c": 13.673}, "sites": [["K", "4a", 0, 0.1311, 0], ["K", "4a", 0, 0.1322, 0.3703], ["Li", "4a", 0, 0.2213, 0.6426], ["Zn", "4a", 0, 0.4354, 0.259], ["Br", "4a", 0, 0.0388, 0.6616], ["Br", "4a", 0, 0.2961, 0.0274], ["Br", "4a", 0, 0.3192, 0.305], ["Br", "4a", 0, 0.345, 0.6838], ["Br", "4a", 0, 0.4974, 0.4107]]}}, "values": {"formation_energy_eV_per_atom": -1.606, "energy_above_hull_meV_per_atom": 23, "cohesive_energy_eV_per_atom": 3.0, "band_gap_eV": 3.41, "gap_is_direct": true, "least_direct_gap_eV": 3.41, "density_g_per_cm3": 3.57, "volume_Å3_per_atom": 28.44, "magnetic_order": "none", "dimensions_of_bonding": 3, "is_polar": true, "nearest_neighbours_Å": {"Zn–Br": 2.39, "Li–Br": 2.5, "K–Br": 3.18}, "neighbours": {"K1": "8 Br at 3.18 to 3.78 Å", "K2": "7 Br at 3.20 to 3.51 Å", "Li": "5 Br (1 at 2.50, 2 at 2.60 and 2 at 3.03 Å) [LiBr₅ square pyramid; 1 more Br at 3.47 Å]", "Zn": "4 Br (1 at 2.39, 1 at 2.41 and 2 at 2.47 Å) [ZnBr₄ tetrahedron, angles 104 to 111°]", "Br1": "2 Zn at 2.47 Å (111° apart) and 1 K at 3.78 Å", "Br2": "2 Li at 2.60 Å (103° apart) and 3 K (2 at 3.23 and 1 at 3.27 Å)", "Br3": "1 Zn at 2.41 Å, 2 Li at 3.03 Å and 3 K (2 at 3.44 and 1 at 3.51 Å)", "Br4": "1 Li at 2.50 Å and 4 K (2 at 3.18 and 2 at 3.20 Å)", "Br5": "1 Zn at 2.39 Å and 4 K (2 at 3.32 and 2 at 3.36 Å)"}, "shortest_distances_of_other_pairs_Å": {"Li–Zn": 3.91, "K–Zn": 4.0}, "lowest_mixture_of_other_formulas": [{"formula": "K2ZnBr4", "space_group": "P2_1", "share_of_atoms": 0.778, "formation_energy_eV_per_atom": -1.598, "structure_is_from": "the Materials Project"}, {"formula": "LiBr", "space_group": "Fm-3m", "share_of_atoms": 0.222, "formation_energy_eV_per_atom": -1.736, "structure_is_from": "the Materials Project"}], "energy_above_that_mixture_meV_per_atom": 23}, "notes_on_the_results": {"notes": ["Through its 5 Br, Li shares edges with 2 Li, and corners with 2 Zn. Through its 4 Br, Zn shares corners with 2 Li and 2 Zn (Zn–Br–Zn 111°). That count leaves out K.", "No moments survive from a start with parallel spins.", "The band gap is direct, at Γ."], "on_the_method": {"known_error": "On compounds with a large volume per atom in our tests, it missed measured formation enthalpies by 0.06 eV per atom and volumes by 1.7% on average. Its competing phases and elements may have used any of our builds. Put on one zero, their energies agreed within 0.13 meV per atom in nine of ten, but about one magnetic run in fifty ended in another state."}}, "run_times": {"relaxation_and_ground_state": ["The learned potential PET-MAD, first guess at the structure, which DFT may not use (18 atoms): 9 s on 4 vCPUs (AMD EPYC).", "r²SCAN+rVV10 single point (18 atoms, 20 k-points, spin-polarised): 36 s on 4 vCPUs (Intel Xeon).", "r²SCAN+rVV10 single point (18 atoms, 80 k-points): 12 s on 16 vCPUs (Intel Xeon).", "r²SCAN+rVV10 relaxation (18 atoms, 20 k-points, 6 steps): 9 s on 16 vCPUs (AMD EPYC).", "r²SCAN+rVV10 single point with band energies (18 atoms, 20 k-points, bands at 48 k-points): 12 s on 16 vCPUs (AMD EPYC).", "r²SCAN+rVV10 single point with band energies (18 atoms, 20 k-points, bands at 4 k-points): 25 s on 4 vCPUs (Intel Xeon).", "Together these used 13 vCPU-minutes."]}}